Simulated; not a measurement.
{"formula": "C17H11N3O3", "space_group": "P2_1", "property": "electric field gradients and quadrupole couplings", "method": {"name": "r²SCAN+rVV10", "program": "dft", "known_error": "In our tests on 74 crystals, 83 quadrupole couplings of various elements lay typically 10% from the measured ones, and within 25% four times in five, though small ones can be far off."}, "notes": ["The gradients are for atoms at rest. Vzz is the tensor's principal value of largest size. A coupling is the size of eQVzz/h, for the isotope's tabulated quadrupole moment Q (Stone, IAEA, INDC(NDS)-0833, 2021). A site's number counts its element's sites in the structure's order.", "Our tests had no ²H, and no ¹⁴N in a molecule. Where water or a CH₃, NH₃ or NH₄ group turns, a measured coupling is an average, and can be far smaller."], "caution": "Some of these results are doubtful; see the notes after them.", "values": {"sites": {"C1": {"Vzz_1e21_V_per_m2": 3.02, "asymmetry": 0.12}, "C2": {"Vzz_1e21_V_per_m2": -3.44, "asymmetry": 0.8}, "C3": {"Vzz_1e21_V_per_m2": 3.44, "asymmetry": 0.12}, "C4": {"Vzz_1e21_V_per_m2": -2.17, "asymmetry": 0.68}, "C5": {"Vzz_1e21_V_per_m2": 3.21, "asymmetry": 0.25}, "C6": {"Vzz_1e21_V_per_m2": 2.14, "asymmetry": 0.7}, "C7": {"Vzz_1e21_V_per_m2": -2.23, "asymmetry": 0.95}, "C8": {"Vzz_1e21_V_per_m2": 2.46, "asymmetry": 0.77}, "C9": {"Vzz_1e21_V_per_m2": -3.98, "asymmetry": 0.87}, "C10": {"Vzz_1e21_V_per_m2": 2.79, "asymmetry": 0.18}, "C11": {"Vzz_1e21_V_per_m2": 2.94, "asymmetry": 0.33}, "C12": {"Vzz_1e21_V_per_m2": 3.24, "asymmetry": 0.19}, "C13": {"Vzz_1e21_V_per_m2": 2.89, "asymmetry": 0.07}, "C14": {"Vzz_1e21_V_per_m2": 3.45, "asymmetry": 0.05}, "C15": {"Vzz_1e21_V_per_m2": 2.88, "asymmetry": 0.2}, "C16": {"Vzz_1e21_V_per_m2": 4.28, "asymmetry": 0.16}, "C17": {"Vzz_1e21_V_per_m2": 3.4, "asymmetry": 0.5}, "H1": {"Vzz_1e21_V_per_m2": 2.81, "asymmetry": 0.06, "isotope": "2H", "quadrupole_coupling_size_MHz": 0.194, "highest_NQR_line_MHz": 0.148}, "H2": {"Vzz_1e21_V_per_m2": 2.67, "asymmetry": 0.19, "isotope": "2H", "quadrupole_coupling_size_MHz": 0.185, "highest_NQR_line_MHz": 0.147}, "H3": {"Vzz_1e21_V_per_m2": 2.83, "asymmetry": 0.04, "isotope": "2H", "quadrupole_coupling_size_MHz": 0.196, "highest_NQR_line_MHz": 0.149}, "H4": {"Vzz_1e21_V_per_m2": 2.86, "asymmetry": 0.06, "isotope": "2H", "quadrupole_coupling_size_MHz": 0.198, "highest_NQR_line_MHz": 0.151}, "H5": {"Vzz_1e21_V_per_m2": 2.87, "asymmetry": 0.06, "isotope": "2H", "quadrupole_coupling_size_MHz": 0.198, "highest_NQR_line_MHz": 0.152}, "H6": {"Vzz_1e21_V_per_m2": 2.86, "asymmetry": 0.05, "isotope": "2H", "quadrupole_coupling_size_MHz": 0.198, "highest_NQR_line_MHz": 0.151}, "H7": {"Vzz_1e21_V_per_m2": 2.78, "asymmetry": 0.07, "isotope": "2H", "quadrupole_coupling_size_MHz": 0.192, "highest_NQR_line_MHz": 0.147}, "H8": {"Vzz_1e21_V_per_m2": 2.55, "asymmetry": 0.03, "isotope": "2H", "quadrupole_coupling_size_MHz": 0.176, "highest_NQR_line_MHz": 0.133}, "H9": {"Vzz_1e21_V_per_m2": 2.89, "asymmetry": 0.06, "isotope": "2H", "quadrupole_coupling_size_MHz": 0.2, "highest_NQR_line_MHz": 0.153}, "H10": {"Vzz_1e21_V_per_m2": 2.83, "asymmetry": 0.07, "isotope": "2H", "quadrupole_coupling_size_MHz": 0.195, "highest_NQR_line_MHz": 0.15}, "H11": {"Vzz_1e21_V_per_m2": 2.81, "asymmetry": 0.05, "isotope": "2H", "quadrupole_coupling_size_MHz": 0.194, "highest_NQR_line_MHz": 0.148}, "O1": {"Vzz_1e21_V_per_m2": 15.7, "asymmetry": 0.76, "isotope": "17O", "quadrupole_coupling_size_MHz": 9.7, "highest_NQR_line_MHz": 2.67}, "O2": {"Vzz_1e21_V_per_m2": -14.8, "asymmetry": 0.04, "isotope": "17O", "quadrupole_coupling_size_MHz": 9.16, "highest_NQR_line_MHz": 2.75}, "O3": {"Vzz_1e21_V_per_m2": 14.1, "asymmetry": 0.52, "isotope": "17O", "quadrupole_coupling_size_MHz": 8.76, "highest_NQR_line_MHz": 2.5}, "N1": {"Vzz_1e21_V_per_m2": -11.2, "asymmetry": 0.35, "Vzz_axis": "at 59° to its shortest bond (to N)", "isotope": "14N", "quadrupole_coupling_size_MHz": 5.52, "highest_NQR_line_MHz": 4.62}, "N2": {"Vzz_1e21_V_per_m2": -10.9, "asymmetry": 0.29, "Vzz_axis": "at 59° to its shortest bond (to N)", "isotope": "14N", "quadrupole_coupling_size_MHz": 5.41, "highest_NQR_line_MHz": 4.45}, "N3": {"Vzz_1e21_V_per_m2": -8.44, "asymmetry": 0.13, "Vzz_axis": "at 57° to its shortest bond (to C)", "isotope": "14N", "quadrupole_coupling_size_MHz": 4.17, "highest_NQR_line_MHz": 3.27}}}, "structure": {"cell": {"a": 3.814, "b": 14.672, "c": 11.284, "beta": 95.02}, "sites": [["C", "2a", -0.0058, 0, 0.3965], ["C", "2a", 0.0397, 0.3152, 0.0945], ["C", "2a", 0.0511, 0.496, 0.482], ["C", "2a", 0.0564, 0.0666, 0.5945], ["C", "2a", 0.1474, 0.0755, 0.3504], ["C", "2a", 0.1741, 0.4063, 0.0665], ["C", "2a", 0.1786, 0.4887, 0.1295], ["C", "2a", 0.2186, 0.1453, 0.549], ["C", "2a", 0.2575, 0.307, 0.9069], ["C", "2a", 0.2676, 0.1479, 0.4252], ["C", "2a", 0.2938, 0.4023, 0.9544], ["C", "2a", 0.3057, 0.5661, 0.0746], ["C", "2a", 0.4195, 0.4786, 0.9], ["C", "2a", 0.4215, 0.5612, 0.9613], ["C", "2a", 0.4474, 0.7923, 0.543], ["C", "2a", 0.4407, 0.2236, 0.3808], ["C", "2a", 0.4825, 0.2854, 0.5768], ["H", "2a", 0.0929, 0.4437, 0.6611], ["H", "2a", 0.1347, 0.2552, 0.749], ["H", "2a", 0.1789, 0.4381, 0.4449], ["H", "2a", 0.1745, 0.0816, 0.2558], ["H", "2a", 0.317, 0.6295, 0.1238], ["H", "2a", 0.3096, 0.8507, 0.5747], ["H", "2a", 0.4377, 0.8397, 0.361], ["H", "2a", 0.5111, 0.2741, 0.8984], ["H", "2a", 0.5163, 0.4738, 0.8128], ["H", "2a", 0.5184, 0.6227, 0.922], ["H", "2a", 0.4883, 0.2265, 0.2878], ["O", "2a", 0.0435, 0.3022, 0.8026], ["O", "2a", 0.1054, 0.7884, 0.8214], ["O", "2a", 0.0971, 0.2584, 0.0024], ["N", "2a", 0.0008, 0.566, 0.2844], ["N", "2a", 0.0801, 0.4886, 0.2461], ["N", "2a", 0.3227, 0.2153, 0.6224]], "relaxed_in": "r²SCAN+rVV10", "starting_structure": "a measured one from the Crystallography Open Database"}, "ground_state": {"method": "r²SCAN+rVV10", "program": "dft", "energy_above_hull_meV_per_atom": 279, "magnetic_order": "none"}, "notes_on_the_results": {"notes": ["By Löwdin's projections, N1's p orbital along the axis of Vzz holds 1.55 electrons, and the two across it 1.05 each on average; N2's p orbital along the axis of Vzz holds 1.55 electrons, and the two across it 1.06 each on average; N3's p orbital along the axis of Vzz holds 1.56 electrons, and the two across it 1.17 each on average. These counts move charge from anions to cations, so they compare only between sites with like neighbours, and to about 0.03 electron. In our tests such counts followed large changes of a gradient, but not always those of about 10%.", "Where the asymmetry is near 1, Vzz's sign and axis say little.", "The remaining notes are on the crystal's structure and ground state.", "Its volume ends 6% smaller than in the measured structure from which it began. The calculation leaves out thermal and zero-point expansion.", "In our tests on crystals of molecules, so narrow a gap in r²SCAN+rVV10 was typically 25 to 40% narrower than HSE06's, which may itself be too narrow."]}, "run_times": {"this_property": ["r²SCAN+rVV10 single point with electric field gradients (68 atoms, 64 k-points): 21 s on 16 vCPUs (AMD EPYC).", "r²SCAN+rVV10 single point (68 atoms, 64 k-points): 70 s on 16 vCPUs (Intel Xeon).", "Together these used 24 vCPU-minutes."]}}